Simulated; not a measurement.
{"formula": "CaCN2", "space_group": "R-3m", "property": "point defect", "of": {"defect": "O on N's site"}, "method": {"name": "DD-RSH-CAM supercell at one k-point, with the atoms held where r²SCAN left them after a search in PBEsol, and corrected for its size", "program": "VASP 6.6.1, with our DFT code for the band gap and the permittivities, and pydefect 0.10.1 for the correction", "known_error": "Seventeen donors' levels were 0.19 eV from measured ones on average, but the six deeper than 0.1 eV were 0.4 off and the worst 1.7."}, "notes": ["Charges from +1 to −3 were calculated, in a supercell of 64 atoms whose images lie 9.8 Å apart. There, at one mean-value k-point, away from Γ, VASP relaxed 16 defect structures with PBEsol, and then, with r²SCAN, the best at each charge that the defect held. A relaxation stops, often at its first step in the second functional, once it is predicted to gain under 4 meV more in the first or 8 meV in the second, and that gain is counted. One that runs out of steps may have up to 50 meV left. The size correction (after Kumagai and Oba) uses a static permittivity of 6.1 to 10.3 by axis.", "Only the nearest neighbours are listed, so longer bonds may be left out.", "The remaining notes are on the crystal's structure and ground state.", "The gap in r²SCAN is typically 20 to 30% too narrow, by our tests."], "caution": "Some of these results are doubtful; see the notes after them.", "structure": {"cell": {"a": 3.683, "c": 14.795}, "sites": [["Ca", "3a", 0, 0, 0], ["C", "3b", 0, 0, 0.5], ["N", "6c", 0, 0, 0.417]], "relaxed_in": "r²SCAN", "starting_structure": "a measured one from the Crystallography Open Database"}, "values": {"host_band_gap_eV": 6.25, "stable_charges": null, "transition_levels": [{"charges": "+1/0", "above_valence_band_eV": 4.14, "below_conduction_band_eV": 2.11}, {"charges": "0/-1", "above_valence_band_eV": 4.25, "below_conduction_band_eV": 1.99}, {"charges": "-1/-3", "above_valence_band_eV": null, "below_conduction_band_eV": null}]}, "ground_state": {"method": "r²SCAN", "program": "our DFT code", "energy_above_hull_meV_per_atom": 0, "magnetic_order": "none"}, "notes_on_the_results": {"notes": ["VASP then ran DD-RSH-CAM on five of the defect's structures and on the perfect cell, with the atoms held. Those are the states that were stable in r²SCAN or might become so, and the hybrid hasn't tested any other charge. The valence-band top is the perfect cell's highest level, moved by r²SCAN's step from its k-point to the true top, and the gap of 6.2 eV is DD-RSH-CAM's by our DFT code. DD-RSH-CAM's share of exact exchange falls from 100% at short range to 31% at long range, which is the inverse of the crystal's electronic permittivity, and is half way between at 0.4 Å.", "The study in r²SCAN has these doubts. At a charge of −3, but for the move of the conduction-band bottom to HSE06's, electrons are bound hardly more deeply than in the perfect crystal, if at all, and may lie on the host. So that charge isn't counted. Whether a charge more negative than −1 is stable isn't known, since that turns on an energy that this method can't give. The hybrid ran only on its structures, so a level beside a charge of −3 isn't settled here either.", "As the Fermi level rises through the gap, the defect's charge seems to go from +1 to 0, then −1, then −3. (+1/0) lies 4.14 eV above the valence-band top and 2.11 eV below the conduction-band bottom. (0/−1) lies 4.25 eV above the valence-band top and 1.99 eV below the conduction-band bottom. (−1/−3) isn't settled, and came out 5.99 eV above the valence-band top and 0.25 eV below the conduction-band bottom. It takes more than one electron at once (negative U), and there the charge −2 lies 0.33 eV higher.", "Counting from the valence-band top, the study from r²SCAN's energies, in HSE06's gap of 4.8 eV, has (+1/0) at 2.96 eV; (0/−1) at 2.98 eV; (−1/−3) at 4.77 eV. That puts (+1/0) 1.86 eV, (0/−1) 1.84 eV and (−1/−3) 0.05 eV below HSE06's conduction-band bottom. Not all of that study's levels are settled.", "At a charge of +1, it has 1 C at 1.22 Å, where N had 1 C at 1.23 Å. At a charge of 0, with one unpaired electron and 93% of the atoms' spin on one C, one N and one O, it has 1 C at 1.32 Å, where N had 1 C at 1.23 Å. At a charge of −1, it has 3 Ca at 2.11 to 2.16 Å and 1 C at 2.35 Å, where N had 1 C at 1.23 Å, and lies 0.5 Å off the site, and one C atom has moved 0.9 Å away from the defect's site. At a charge of −3, it has 3 Ca at 2.12 Å and 1 C at 2.47 Å, where N had 1 C at 1.23 Å, and lies 0.6 Å off the site, and one C atom has moved 1.0 Å away from the defect's site.", "At a charge of −3, DD-RSH-CAM leaves a force of 1.6 eV/Å, net of any in the perfect cell, on an atom, so that state might gain up to some tenths of an eV by relaxing.", "That near the conduction-band bottom, and at so high a charge, (−1/−3) may not lie in the gap at all, given the error of the correction for the cell's size.", "The charge 0 is stable by only 0.06 eV, which is within this method's error, so it may not be stable at all."]}, "run_times": {"this_property": ["Our DFT code, r²SCAN DFPT permittivity and Born charges with their ground state (4 atoms, 196 k-points, further k-points of its own for the field's response): 7 s on 4 vCPUs (AMD EPYC).", "Our DFT code, RPA@r²SCAN dielectric matrix at one q-point with its ground state (4 atoms, 16 k-points, 520 empty bands, 150 eV screening cutoff): 4 s on 4 vCPUs (AMD EPYC).", "Our DFT code, DD-RSH-CAM single point (4 atoms, 108 k-points): 9 s on 16 vCPUs (AMD EPYC).", "Our DFT code, DD-RSH-CAM's screened stand-in single point with band energies (4 atoms, 108 k-points, bands at 3 k-points): 10 s on 16 vCPUs (AMD EPYC).", "Our DFT code, r²SCAN single point (4 atoms, 196 k-points): 3 s on 4 vCPUs (AMD EPYC).", "Our DFT code, HSE06 single point with band energies (4 atoms, 108 k-points, bands at 3 k-points): 8 s on 16 vCPUs (AMD EPYC).", "Our DFT code, r²SCAN single point with band energies (4 atoms, 320 k-points, bands at 4 k-points): 5 s on 4 vCPUs (AMD EPYC).", "Our DFT code, r²SCAN DFPT Γ-point phonons, permittivity and Born charges with their ground state (4 atoms, 196 k-points, further k-points of its own for the field's response): 13 s on 4 vCPUs (AMD EPYC).", "pydefect, finite-size charge corrections, 22 runs: 2 to 4 s each on 4 vCPUs, summing to 50 s.", "Its runs, timed or not, include those on the perfect crystal, and the semilocal search for the defect's structures."]}}